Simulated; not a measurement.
{"formula": "Sr3Au4Sb2", "space_group": "C2/m", "property": "relaxed structure and formation energy", "method": {"name": "r²SCAN+rVV10", "program": "dft"}, "notes": ["A learned potential took the relaxation's first steps, and DFT finished it. No distortion of lower symmetry was looked for, except any that an order of spins or orbitals brings, so the crystal may be unstable against one.", "The values with spin–orbit coupling rest on a further run, with no atom moved. All the others leave it out.", "The hull is built from a list of measured and predicted phases of these elements, in the same method. Most of those were relaxed by a learned potential and then loosely by DFT, which in a few left the potential's cell as it was.", "In our tests the cohesive energies of 22 transition metals missed by 0.4 eV per atom on average, and a compound carries its elements' errors in proportion.", "The states at the Fermi level are averaged over about 0.1 eV.", "A label such as Sr1 counts that element's sites, in the structure's order.", "The formation energy is relative to fcc Sr (ferromagnetic in r²SCAN+rVV10, unlike the real metal; the moments lower that metal by about 8 meV per Sr atom), fcc Au and rhombohedral Sb.", "Our list of phases has no other structure of this formula, so none was compared."], "structure": {"cell": {"a": 11.693, "b": 4.676, "c": 9.249, "beta": 108.3}, "sites": [["Sr", "2a", 0, 0, 0], ["Sr", "4i", 0.337, 0, 0.3307], ["Au", "4i", 0.0552, 0, 0.3901], ["Au", "4i", 0.2776, 0, 0.9434], ["Sb", "4i", 0.3884, 0, 0.7201]], "relaxed_in": "r²SCAN+rVV10", "before_relaxation": {"source": "a calculated one from the Alexandria database", "space_group": "C2/m", "cell": {"a": 11.862, "b": 4.74, "c": 9.387, "beta": 108.1}, "sites": [["Sr", "2a", 0, 0, 0], ["Sr", "4i", 0.3369, 0, 0.3305], ["Au", "4i", 0.0556, 0, 0.3901], ["Au", "4i", 0.2781, 0, 0.9434], ["Sb", "4i", 0.3885, 0, 0.7201]]}}, "values": {"formation_energy_eV_per_atom": -0.886, "energy_above_hull_meV_per_atom": 33, "cohesive_energy_eV_per_atom": 3.85, "band_gap_eV": 0.0, "states_at_fermi_level_per_eV_per_atom": 0.23, "unenhanced_sommerfeld_coefficient_mJ_per_K2_per_mol_of_atoms": 0.54, "density_g_per_cm3": 8.95, "volume_Å3_per_atom": 26.67, "magnetic_order": "none", "formation_energy_with_spin_orbit_eV_per_atom": -0.885, "band_gap_with_spin_orbit_eV": 0.0, "states_at_fermi_level_with_spin_orbit_per_eV_per_atom": 0.24, "dimensions_of_bonding": 3, "is_polar": false, "nearest_neighbours_Å": {"Au–Sb": 2.71, "Au–Au": 2.72, "Sr–Au": 3.38}, "neighbours": {"Sr1": "8 Au (4 at 3.41, 2 at 3.45 and 2 at 3.46 Å) and 4 Sb at 3.43 Å", "Sr2": "8 Au at 3.38 to 3.51 Å and 4 Sb (1 at 3.39, 2 at 3.44 and 1 at 3.46 Å)", "Au1": "2 Sb at 2.71 Å, 1 Au at 2.73 Å and 6 Sr at 3.38 to 3.51 Å", "Au2": "2 Au at 2.72 Å, 1 Sb at 2.76 Å and 6 Sr at 3.40 to 3.45 Å", "Sb": "3 Au (2 at 2.71 and 1 at 2.76 Å) and 6 Sr at 3.39 to 3.46 Å"}, "lowest_mixture_of_other_formulas": [{"formula": "SrAuSb", "space_group": "P6_3/mmc", "share_of_atoms": 0.667, "formation_energy_eV_per_atom": -1.002}, {"formula": "SrAu2", "space_group": "Imma", "share_of_atoms": 0.333, "formation_energy_eV_per_atom": -0.754, "structure_is_from": "the Materials Project"}], "energy_above_that_mixture_meV_per_atom": 33}, "notes_on_the_results": {"notes": ["The relaxed crystal is itself among the listed phases, one from Alexandria.", "No lower state came from starting with parallel spins."], "on_the_method": {"known_error": "On compounds with a large volume per atom in our tests, it missed measured formation enthalpies by 0.06 eV per atom and volumes by 1.7% on average. Its competing phases and elements may have used any of our builds. Put on one zero, their energies agreed within 0.13 meV per atom in nine of ten, but about one magnetic run in fifty ended in another state."}}, "run_times": {"relaxation_and_ground_state": ["The learned potential PET-MAD, first guess at the structure, which DFT may not use (9 atoms): 13 s on 4 vCPUs (AMD EPYC).", "r²SCAN+rVV10 single point, 2 runs (9 atoms): 12 s (36 k-points, spin-polarised) and 12 s (120 k-points, light settings) on 4 vCPUs (AMD EPYC).", "r²SCAN+rVV10 single point, 3 runs (9 atoms): from 8 s (120 k-points, spin-polarised, light settings) to 13 s (450 k-points) on 16 vCPUs (AMD EPYC), summing to 31 s.", "r²SCAN+rVV10 relaxation (9 atoms, 180 k-points, 5 steps): 14 s on 16 vCPUs (AMD EPYC).", "r²SCAN+rVV10 single point with band energies (9 atoms, 200 k-points, bands at 282 k-points): 23 s on 16 vCPUs (AMD EPYC).", "r²SCAN+rVV10 single point with density of states (9 atoms, 100 k-points, 800-point k-mesh for the density of states): 18 s on 16 vCPUs (AMD EPYC).", "r²SCAN+rVV10+SOC single point with density of states (9 atoms, 100 k-points, 800-point k-mesh for the density of states): 50 s on 16 vCPUs (AMD EPYC).", "Together these used 39 vCPU-minutes."]}}